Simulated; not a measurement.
{"formula": "SrPbGeO4", "space_group": "P2_12_12_1", "property": "lattice thermal conductivity", "of": {"temperature_K": 300}, "method": {"name": "the phonons' Boltzmann equation with three-phonon, four-phonon and isotope scattering, and wave-like tunnelling between branches, on forces from r²SCAN", "program": "The DFT code, phono3py 4.13 and FourPhonon 1.3, with our own scripts for the force constants", "known_error": "In our test of r²SCAN near 300 K on 44 crystals that are bonded in three dimensions, it lay typically 13% above single crystals' measured values and 50% above polycrystals', and one in ten was off by a factor of 2."}, "notes": ["The crystal is taken as perfectly ordered, and any mixing of its elements on one kind of site, as in a solid solution, would usually lower the conductivity, and greatly if their masses differ widely.", "The conductivity is a mean over directions, for the perfect lattice as it is at 0 K, whether or not that survives to this temperature.", "The force constants were fitted to the forces in 70 randomly displaced supercells, with Born charges found by perturbation theory with r²SCAN.", "The strongest bonds set the cubic forces' share, which says little of a loosely held atom.", "The carriers' medians are weighted by the heat that each mode carries, and that of the free path needn't be the product of the other two. These medians follow whichever modes still carry the heat, so more scattering can raise them.", "Branches are counted from the lowest at each wavevector.", "The phonons' mesh has 175 wavevectors, and a listed mode's share of the heat is that of all its equivalent wavevectors together. The modes nearest Γ also stand for the longer waves that the mesh misses, so their shares, and those of the lowest frequencies, depend on the mesh.", "Tunnelling between branches is in the conductivity, and is left out of the shares of the heat and of the medians.", "Wavevectors q are in the reciprocal axes of the conventional cell.", "The vibrations are calculated without spin–orbit coupling, which can shift them with such heavy atoms.", "The remaining notes are on the crystal's structure and ground state.", "The gap in r²SCAN is typically 20 to 30% too narrow, by our tests.", "With spin–orbit coupling a gap in r²SCAN is usually too narrow, so it needn't be nearer the real one than the gap without."], "structure": {"cell": {"a": 6.008, "b": 7.323, "c": 9.966}, "sites": [["Sr", "4a", 0.0209, 0.2484, 0.2075], ["Pb", "4a", 0.0681, 0.4371, 0.592], ["Ge", "4a", 0.0247, 0.9634, 0.587], ["O", "4a", 0.0458, 0.5607, 0.0693], ["O", "4a", 0.1075, 0.7374, 0.5499], ["O", "4a", 0.2114, 0.4898, 0.8082], ["O", "4a", 0.2493, 0.9455, 0.1738]], "relaxed_in": "r²SCAN", "starting_structure": "a calculated one from the Materials Project"}, "values": {"conductivity_W_per_m_K": 1.5, "conductivity_by_axis_W_per_m_K": {"a": 1.5, "b": 1.4, "c": 1.7}, "isotopically_pure_conductivity_W_per_m_K": 1.5, "conductivity_in_100_nm_grains_W_per_m_K": 1.2, "conductivity_by_axis_within_one_100_nm_grain_W_per_m_K": {"a": 1.1, "b": 1.1, "c": 1.2}, "frequency_below_which_heat_is_carried_in_100_nm_grains_cm-1": {"50%": 38, "90%": 182}, "percent_of_heat_by_the_lowest_three_branches_in_100_nm_grains": 67, "lattice_thermal_diffusivity_mm2_per_s": 0.71, "isochoric_heat_capacity_MJ_per_m3_K": 2.14, "heat_carriers": {"median_free_path_nm": 36, "median_speed_km_per_s": 2.0, "median_lifetime_ps": 16, "percent_of_heat_capacity_that_carries_half_the_heat": 0.42}, "frequency_below_which_heat_is_carried_cm-1": {"50%": 32, "90%": 130}, "percent_of_heat_by_frequency_cm-1": {"0 to 25": 22, "25 to 50": 55, "50 to 75": 7, "75 to 100": 4, "100 to 125": 2, "125 to 150": 2, "150 to 175": 1, "175 to 200": 1, "200 to 225": 1, "225 to 250": 1, "over 250": 5}, "percent_of_heat_by_branch": {"1": 26, "2": 30, "3": 21, "4": 1, "5": 2, "6": 0, "7 to 84": 20}, "modes_that_carry_the_most_heat": [{"branch": 3, "at": "q = (0, 0, 1/5)", "equivalent_wavevectors": 2, "frequency_cm-1": 30, "speed_km_per_s": 4.2, "lifetime_ps": 24, "percent_of_heat": 5.3}, {"branch": 3, "at": "q = (1/7, 0, 0)", "equivalent_wavevectors": 2, "frequency_cm-1": 31, "speed_km_per_s": 3.4, "lifetime_ps": 27, "percent_of_heat": 5.0}, {"branch": 2, "at": "q = (1/7, 1/5, 1/5)", "equivalent_wavevectors": 8, "frequency_cm-1": 33, "speed_km_per_s": 2.0, "lifetime_ps": 19, "percent_of_heat": 3.8}, {"branch": 1, "at": "q = (0, 0, 1/5)", "equivalent_wavevectors": 2, "frequency_cm-1": 16, "speed_km_per_s": 2.5, "lifetime_ps": 47, "percent_of_heat": 3.6}, {"branch": 2, "at": "q = (0, 1/5, 1/5)", "equivalent_wavevectors": 4, "frequency_cm-1": 27, "speed_km_per_s": 2.1, "lifetime_ps": 28, "percent_of_heat": 3.5}, {"branch": 2, "at": "q = (0, 0, 1/5)", "equivalent_wavevectors": 2, "frequency_cm-1": 18, "speed_km_per_s": 2.5, "lifetime_ps": 45, "percent_of_heat": 3.5}, {"branch": 3, "at": "q = (0, 1/5, 0)", "equivalent_wavevectors": 2, "frequency_cm-1": 34, "speed_km_per_s": 3.2, "lifetime_ps": 18, "percent_of_heat": 3.5}, {"branch": 2, "at": "q = (1/7, 0, 0)", "equivalent_wavevectors": 2, "frequency_cm-1": 20, "speed_km_per_s": 2.4, "lifetime_ps": 34, "percent_of_heat": 3.1}], "heat_capacity_weighted_anharmonic_linewidth_percent_of_frequency": 3.3, "cubic_forces_at_classical_thermal_displacements_percent_of_harmonic": 17, "four_phonon_percent_of_heat_carrying_phonons_scattering": 12, "tunnelling_percent_of_conductivity": 19}, "ground_state": {"method": "r²SCAN", "program": "dft", "energy_above_hull_meV_per_atom": 0, "magnetic_order": "none"}, "notes_on_the_results": {"notes": ["The conductivity would be 11% higher without four-phonon scattering, and unchanged in the relaxation-time approximation.", "Our own correction for the longest sound waves, which phono3py's mesh samples poorly, gives 17% of the conductivity.", "The grains' walls are taken to scatter every phonon. The conductivity in grains includes 0.30 W/(m K) of tunnelling, which was calculated again with the walls' scattering added to the modes' widths. The values by axis within one grain include tunnelling.", "Tunnelling isn't calculated again for the mean values without four-phonon scattering and with one isotope of each element, but is held at 0.30 W/(m K).", "By the fitted force constants, the lowest optical mode at Γ is 46 cm⁻¹, with 89% of its kinetic energy on Pb; and the lowest mode of the waves that double the cell, at q = (0, 0, 1/2), is 37 cm⁻¹, moving the atoms mostly along b, with 63% of its kinetic energy on Pb, 14% on Ge, 13% on Sr and 11% on O. Under 40 cm⁻¹ the fit can be off by tens of cm⁻¹, and can hide a weak instability. A mode can be low because its atoms are heavy, so these shares needn't show which atom is held most loosely.", "A separate calculation of its harmonic spectrum, by frozen waves, found no imaginary mode at its own wavevectors."]}, "run_times": {"this_property": ["Drawing of randomly displaced supercells: 3 s on 4 vCPUs (AMD EPYC).", "r²SCAN single point, 70 runs: from 7 s (112 atoms, 2 k-points) to 41 s (140 atoms, 6 k-points) on 16 vCPUs (AMD EPYC), summing to 23 min.", "r²SCAN single point, 4 runs (84 atoms, 2 k-points): 24 to 27 s each on 4 vCPUs (AMD EPYC), summing to 1.8 min.", "r²SCAN DFPT permittivity and Born charges with their ground state (28 atoms, 24 k-points, further k-points of its own for the field's response): 2.5 min on 4 vCPUs (Intel Xeon 6975P-C).", "phono3py and FourPhonon, phonon Boltzmann transport with three-phonon scattering and randomly sampled four-phonon processes, after a fit of force constants to given forces (28 atoms, 175 three-phonon q-points): 8.1 min on 16 vCPUs (AMD EPYC).", "Together these used 8.7 vCPU-hours."]}}